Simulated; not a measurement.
{"subject": "A step of wet etching: the Ge–Ge bond of GeH(SiH₃)₂–GeH₃, attacked in water by F⁻, with 3 further water molecules", "context": "The cluster is a free molecule that stands for one site of SiGe, with no lattice to hold it. The etchant is met in ammonium fluoride and buffered HF. Clusters and etchants are crossed systematically, so this needn't be a workable etch, and one step's rate isn't a film's etch rate.", "cluster_smiles": "[SiH3][GeH:1]([SiH3])[GeH3:2]", "etchant_smiles": "[F-:3]", "numbered_atoms": "1 is the centre, 2 leaves it, and 3 or an atom like it attacks. Protons on N, O, S and halogens are free to move, so the names are of the starting forms.", "total_charge": -1, "method": {"search": "A learned potential (OrbMol-v2), with a correction for the solvent that we fitted to DFT, searched at random for the complexes, intermediates and saddles, with protons passing directly or by way of the other molecules. It kept only paths on which the named etchant breaks the named bond, though a water may bind the centre too, and which leave the cluster's other bonds whole. So an attack by another of the molecules, on another bond or on a capping group may be faster. Most of that search ran on a quicker network that we taught to copy the potential, which then refined the lowest. All structures are closed shells, so no path by way of radicals, or of the solid's own electrons and holes, was searched.", "structures_and_vibrations": "B3LYP-D4 in PySCF, in a C-PCM continuum of water with SMD's radii (but at least 2 Å for metals), then converged the lowest candidates, followed each saddle downhill to both its ends by relaxations in short steps, and gave the vibrations, by differences of its forces. Its basis is def2-SVP on H to F, and def2-TZVP on heavier atoms without the main groups' f functions, with diffuse functions on N, chalcogens and halogens. Every structure, vibration and energy here is from DFT or beyond. ", "energies": "Final energies are single points by PySCF, in the def2-TZVPD basis with density fitting, in SMD's continuum of water at 25 °C, with SMD18's radii for Br and I and at least 2 Å for each metal. Elements past Kr have def2's scalar-relativistic core potentials, and there is no other relativity, no spin–orbit coupling and no counterpoise correction. The second continuum is C-PCM, with 1.2 times the van der Waals radii (1.32 Å for H, and at least 2.4 Å for metals) and no surface tensions. The values in a vacuum are on the same structures. There most ions with two or more negative charges don't bind their last electrons, which only the basis holds in. CCSD(T) is a composite estimate of its basis limit in a vacuum, with ωB97M-V's solvation energy added: Hartree–Fock in quadruple zeta, MP2's correlation extrapolated from triple and quadruple zeta (both by PySCF), and Psi4's DLPNO-CCSD(T) less its local MP2 in triple zeta, with its normal cut-offs, but for a tight one on pairs and looser ones on triples. The bases are jun-cc-pV(n+d)Z for H, B to F and Al to Cl, cc-pwCVnZ for the d block, and aug-cc-pwCVnZ less its highest diffuse shell for the heavier p block, with core potentials from Cu on. The d block's outer cores and the heavier p block's d shells are correlated, and other cores are frozen. On 14 small reactions of ours, the local approximation was 0.014 eV (0.6% of their mean size) from canonical CCSD(T) on average, and at most 0.04 eV (3%), and bound every complex a little too weakly.", "charges_and_bond_orders": "Charges, Wiberg's bond orders (both in intrinsic atomic orbitals) and frontier levels are ωB97M-V's in SMD. Atoms are numbered by their lines in that point's own structure, and angles are in degrees.", "free_energies": "A free energy adds to each method's energy the zero-point and thermal terms of a rigid rotor and harmonic oscillator, with Grimme's free-rotor entropy for soft modes, at 1 mol/L. Each state is the lowest arrangement that was found for it, with no symmetry number or entropy of conformers, so values are for one bond. Changes of conformer and of hydrogen bonds, the moves of protons away from an intermediate's centre or within the reactants' and products' complexes, and a metal's uptake of water are all taken to be fast.", "barriers_and_rates": "The barrier is the largest rise in free energy along the path, from the separate reactants, their complex, or any intermediate that is reached before that rise's top. B3LYP-D4, with estimated thermal terms, judges which minima off the path are so reached. But where such a minimum seemed deep enough to raise the barrier, and its way in lay within about 30 kJ/mol of that top, ωB97M-V at 25 °C settles it for all methods. Every method's barrier is along the path that is lowest by ωB97M-V, which needn't be its own lowest. Rates are Eyring's, with no tunnelling or recrossing. The continuum is that of pure water at 25 °C at every temperature, which is a rough stand-in for a hot or concentrated bath, and its own entropy is counted in the energy. Bringing molecules together costs a gas's entropy here, so a barrier from the separate reactants probably grows too fast with temperature, by roughly 15 kJ/mol in 100 K, and these rates give no reliable activation energy."}, "known_errors": "These calculations missed their check against measurements, in every method. On 31 measured rates of molecules in water, ωB97M-V's barriers are 13 kJ/mol (17%) off on average, which is over a hundredfold in rate. It orders 49 of 53 clearly different pairs of molecules' rates rightly, but its differences are about as far off as the measured ones are large. Against 19 etch rates of Si, Ge and their compounds, each taken as one site's barrier, it's 27 kJ/mol (30%) off, and orders only 16 of 21 clear pairs rightly, so it doesn't predict selectivities. Its 22 activation energies are 30 kJ/mol (51%) too low on average. No molecule tested an oxidation, fluoride's attack on Si, or any bond of Si or Ge but Si–O, and nothing tested HfO₂, ZrO₂, a low-k film or any III–V compound but AlN. For bonds of Ge, ωB97M-V rightly makes SiGe slower than Si in TMAH, but with a barrier 40 kJ/mol (46%) too high. That of Ge in H₂O₂ is 57 (83%) too high, which wrongly makes it slower than Si there, though it really etches far faster. In our own tests, three new searches in place of the one, with an earlier and less thorough way of following them up, moved 102 barriers by 4 kJ/mol (6%) on average, 13 of them by over 10, and by at most 26. Converging and vibrating the structures again in a triple-zeta basis on every atom moved 21 smaller cases' barriers by 1.2 kJ/mol (1.4%) on average, and by at most 4. The forces leave out the grid's response. Adding it, on a finer grid, moved 34 structures' free energies by 0.3 kJ/mol on average (0.4% of a typical barrier), and by at most 3.", "separate_reactants": {"about": "The zero of every level is the cluster alone at 1 mol/L, and the etchant together with its waters at 1 mol/L, each in the continuum.", "cluster": {"centre": "Ge2", "centre's_charge": -0.08, "centre's_neighbours": [{"atoms": "Ge2–Ge4", "group": "GeH₃, which leaves", "length_ang": 2.44, "bond_order": 0.99, "charge": 0.29}, {"atoms": "Ge2–Si1", "group": "SiH₃", "length_ang": 2.39, "bond_order": 0.99, "charge": 0.45, "angle_from_the_leaving_atom": 110}, {"atoms": "Ge2–Si3", "group": "SiH₃", "length_ang": 2.39, "bond_order": 0.99, "charge": 0.45, "angle_from_the_leaving_atom": 110}, {"atoms": "Ge2–H8", "group": "H", "length_ang": 1.547, "bond_order": 0.96, "charge": -0.06, "angle_from_the_leaving_atom": 109}], "highest_filled_eV": -9.432, "lowest_empty_eV": 1.057}, "etchant_with_its_waters": {"molecules": "F⁻ + 3 H₂O", "highest_filled_eV": -11.043, "imaginary_modes_counted_as_real_per_cm": ["44i"]}}, "mechanism": "direct: no adduct of the new group was found to lie on the path", "lowest_path_found": [{"point": "the reactants' complex", "molecules": "Ge₂Si₂H₁₀ + F⁻ + 3 H₂O", "free_energy_at_25_C_kJ_per_mol": {"ωB97M-V": 36.1, "PBE0-D3(BJ)": 35.4, "r²SCAN-D4": 35.5, "LC-ωPBE-D3(BJ)": 36.5, "ωB97M-V in C-PCM": 47.6}, "energy_without_thermal_terms_by_ωB97M-V_kJ_per_mol": -24.4, "centre": "Ge2", "centre's_charge": -0.08, "centre's_neighbours": [{"atoms": "Ge2–Ge4", "group": "GeH₃, which leaves", "length_ang": 2.44, "bond_order": 0.99, "charge": 0.28}, {"atoms": "Ge2–Si1", "group": "SiH₃", "length_ang": 2.39, "bond_order": 0.99, "charge": 0.44, "angle_from_the_leaving_atom": 111}, {"atoms": "Ge2–Si3", "group": "SiH₃", "length_ang": 2.392, "bond_order": 0.99, "charge": 0.45, "angle_from_the_leaving_atom": 109}, {"atoms": "Ge2–H12", "group": "H", "length_ang": 1.546, "bond_order": 0.96, "charge": -0.06, "angle_from_the_leaving_atom": 109}]}, {"point": "saddle 1", "what": "Between the two ends of its descents, Ge2–F5 forms, Ge2–O6 forms and Ge2–Ge4 breaks.", "unstable_mode_per_cm": "34i", "that_mode_mostly_changes": ["Ge2–O6", "Ge2–Ge4"], "free_energy_at_25_C_kJ_per_mol": {"ωB97M-V": 148.8, "PBE0-D3(BJ)": 158.8, "r²SCAN-D4": 155.1, "LC-ωPBE-D3(BJ)": 171.7, "ωB97M-V in C-PCM": 149.5}, "energy_without_thermal_terms_by_ωB97M-V_kJ_per_mol": 88.9, "centre": "Ge2", "centre's_charge": 0.5, "centre's_neighbours": [{"atoms": "Ge2–Ge4", "group": "GeH₃, which leaves", "length_ang": 3.874, "bond_order": 0.04, "charge": -0.37}, {"atoms": "Ge2–Si1", "group": "SiH₃", "length_ang": 2.394, "bond_order": 0.97, "charge": 0.43, "angle_from_the_leaving_atom": 67}, {"atoms": "Ge2–Si3", "group": "SiH₃", "length_ang": 2.395, "bond_order": 0.97, "charge": 0.43, "angle_from_the_leaving_atom": 67}, {"atoms": "Ge2–F5", "group": "F", "length_ang": 1.867, "bond_order": 0.52, "charge": -0.6, "hydrogen_bonds_accepted": 1, "angle_from_the_leaving_atom": 143}, {"atoms": "Ge2–O6", "group": "OH₂", "length_ang": 3.46, "bond_order": 0, "charge": -0.83, "hydrogen_bonds_accepted": 0, "angle_from_the_leaving_atom": 55}, {"atoms": "Ge2–H12", "group": "H", "length_ang": 1.546, "bond_order": 0.95, "charge": -0.07, "angle_from_the_leaving_atom": 117}]}, {"point": "intermediate 1", "what": "an intermediate with the bond broken and a new group on the centre", "molecules": "GeSi₂H₉OF + GeH₃⁻ + 2 H₂O", "free_energy_at_25_C_kJ_per_mol": {"ωB97M-V": 141.8, "PBE0-D3(BJ)": 154.4, "r²SCAN-D4": 147.3, "LC-ωPBE-D3(BJ)": 167.3, "ωB97M-V in C-PCM": 137.2}, "energy_without_thermal_terms_by_ωB97M-V_kJ_per_mol": 78.9, "centre": "Ge2", "centre's_charge": 0.51, "centre's_neighbours": [{"atoms": "Ge2–Ge4", "group": "GeH₃, which leaves", "length_ang": 4.323, "bond_order": 0, "charge": -0.38}, {"atoms": "Ge2–Si1", "group": "SiH₃", "length_ang": 2.393, "bond_order": 0.97, "charge": 0.43, "angle_from_the_leaving_atom": 63}, {"atoms": "Ge2–Si3", "group": "SiH₃", "length_ang": 2.392, "bond_order": 0.97, "charge": 0.43, "angle_from_the_leaving_atom": 65}, {"atoms": "Ge2–F5", "group": "F", "length_ang": 1.918, "bond_order": 0.45, "charge": -0.63, "hydrogen_bonds_accepted": 1, "angle_from_the_leaving_atom": 99}, {"atoms": "Ge2–O8", "group": "OH₂", "length_ang": 2.453, "bond_order": 0.19, "charge": -0.76, "hydrogen_bonds_accepted": 0, "angle_from_the_leaving_atom": 87}, {"atoms": "Ge2–H12", "group": "H", "length_ang": 1.54, "bond_order": 0.94, "charge": -0.08, "angle_from_the_leaving_atom": 166}]}, {"point": "saddle 2", "what": "Between the two ends of its descents, H20 moves from O6 to Ge4.", "unstable_mode_per_cm": "1358i", "that_mode_mostly_changes": ["O6–H20", "Ge4–H20"], "free_energy_at_25_C_kJ_per_mol": {"ωB97M-V": 164.0, "PBE0-D3(BJ)": 169.7, "r²SCAN-D4": 154.2, "LC-ωPBE-D3(BJ)": 178.9, "ωB97M-V in C-PCM": 156.5}, "energy_without_thermal_terms_by_ωB97M-V_kJ_per_mol": 120.6, "centre": "Ge2", "centre's_charge": 0.49, "centre's_neighbours": [{"atoms": "Ge2–Ge4", "group": "GeH₃, which leaves", "length_ang": 4.273, "bond_order": 0, "charge": -0.11}, {"atoms": "Ge2–Si1", "group": "SiH₃", "length_ang": 2.388, "bond_order": 0.97, "charge": 0.43, "angle_from_the_leaving_atom": 136}, {"atoms": "Ge2–Si3", "group": "SiH₃", "length_ang": 2.39, "bond_order": 0.97, "charge": 0.43, "angle_from_the_leaving_atom": 72}, {"atoms": "Ge2–F5", "group": "F", "length_ang": 2.029, "bond_order": 0.34, "charge": -0.67, "hydrogen_bonds_accepted": 1, "angle_from_the_leaving_atom": 135}, {"atoms": "Ge2–O6", "group": "OH₂", "length_ang": 2.14, "bond_order": 0.36, "charge": -0.76, "hydrogen_bonds_accepted": 1, "angle_from_the_leaving_atom": 44}, {"atoms": "Ge2–H12", "group": "H", "length_ang": 1.536, "bond_order": 0.94, "charge": -0.09, "angle_from_the_leaving_atom": 67}], "other_changing_bonds": [{"atoms": "Ge4–H20", "length_ang": 1.838, "bond_order": 0.56}, {"atoms": "O6–H20", "length_ang": 1.262, "bond_order": 0.37}]}, {"point": "the products' complex", "molecules": "GeSi₂H₈OF⁻ + GeH₄ + 2 H₂O", "free_energy_at_25_C_kJ_per_mol": {"ωB97M-V": 73.1, "PBE0-D3(BJ)": 92.9, "r²SCAN-D4": 79.8, "LC-ωPBE-D3(BJ)": 81.2, "ωB97M-V in C-PCM": 77.1}, "energy_without_thermal_terms_by_ωB97M-V_kJ_per_mol": 21.8, "centre": "Ge2", "centre's_charge": 0.51, "centre's_neighbours": [{"atoms": "Ge2–Ge4", "group": "GeH₄, which leaves", "length_ang": 4.403, "bond_order": 0, "charge": 0.4}, {"atoms": "Ge2–Si1", "group": "SiH₃", "length_ang": 2.386, "bond_order": 0.97, "charge": 0.4}, {"atoms": "Ge2–Si3", "group": "SiH₃", "length_ang": 2.385, "bond_order": 0.97, "charge": 0.42}, {"atoms": "Ge2–F5", "group": "F", "length_ang": 2.299, "bond_order": 0.19, "charge": -0.72, "hydrogen_bonds_accepted": 1}, {"atoms": "Ge2–O6", "group": "OH", "length_ang": 1.932, "bond_order": 0.57, "charge": -0.89, "hydrogen_bonds_accepted": 1}, {"atoms": "Ge2–H12", "group": "H", "length_ang": 1.539, "bond_order": 0.94, "charge": -0.09}]}], "barrier": {"at_25_C_kJ_per_mol": {"ωB97M-V": 164.0, "PBE0-D3(BJ)": 169.7, "r²SCAN-D4": 155.1, "LC-ωPBE-D3(BJ)": 178.9, "ωB97M-V in C-PCM": 156.5}, "range_over_the_methods_kJ_per_mol": 23.8, "that_range_as_percent_of_ωB97M-V's_barrier": 15, "by_ωB97M-V_it_runs": "from the separate reactants to saddle 2", "its_parts_by_ωB97M-V_kJ_per_mol": {"energy_in_a_vacuum": 43.7, "the_continuum": 76.9, "zero_point_energy": -9.9, "thermal_enthalpy": 1.1, "minus_T_times_entropy": 52.2}, "the_same_rise_by_the_structures'_B3LYP-D4_kJ_per_mol": 169.9}, "rates": [{"celsius": 25, "barrier_by_ωB97M-V_kJ_per_mol": 164.0, "log10_of_the_rate_per_second_with_1_mol_per_L_of_etchant": {"ωB97M-V": -15.9, "PBE0-D3(BJ)": -16.9, "r²SCAN-D4": -14.4, "LC-ωPBE-D3(BJ)": -18.5, "ωB97M-V in C-PCM": -14.6}, "log10_of_the_dilute_rate_constant_from_the_separate_reactants_by_ωB97M-V_L_per_mol_s": -15.9}, {"celsius": 80, "barrier_by_ωB97M-V_kJ_per_mol": 173.7, "log10_of_the_rate_per_second_with_1_mol_per_L_of_etchant": {"ωB97M-V": -12.8, "PBE0-D3(BJ)": -13.7, "r²SCAN-D4": -11.5, "LC-ωPBE-D3(BJ)": -15.0, "ωB97M-V in C-PCM": -11.7}}], "net_reaction": {"about": "That bond's reaction with the neutral reagent, between separate molecules in the continuum with no explicit water, each at 1 mol/L but for water, which is pure. Against eight measured equilibria, ωB97M-V's net reactions are 28 kJ/mol (109%) too favourable for the four in which HF replaces a borate's OH, and 6 (47%) off on average for the rest. Against the NBS tables (Wagman et al., J. Phys. Chem. Ref. Data 11, Suppl. 2, 1982), ωB97M-V in SMD hydrates a lone HF 14 kJ/mol (43%) too weakly, and a water 4 kJ/mol (16%) too strongly, which by itself makes the side with HF too high.", "smiles": "F + [SiH3][GeH]([SiH3])[GeH3] >> [F][GeH]([SiH3])[SiH3] + [GeH4]", "free_energy_at_25_C_kJ_per_mol": {"ωB97M-V": -11.8, "PBE0-D3(BJ)": 3.6, "r²SCAN-D4": -9.9, "LC-ωPBE-D3(BJ)": -5.0, "CCSD(T)": 0.7, "ωB97M-V in C-PCM": -10.7}, "energy_without_thermal_terms_by_ωB97M-V_kJ_per_mol": 0.2}, "other_saddles_or_held_points": {"about": "These are the structures' own B3LYP-D4 energies, with no thermal terms, above the reactants' complex. None is on the paths above.", "list": [{"between": ["the reactants' complex", "an intermediate with the bond broken and a new group on the centre"], "is_a_saddle": true, "energy_kJ_per_mol": 121.9, "changing_bonds_ang": ["Ge–Ge 3.57", "Ge–F 1.87"]}, {"between": ["intermediate 1", "an intermediate with the bond broken and a new group on the centre"], "is_a_saddle": false, "energy_kJ_per_mol": 126.8, "changing_bonds_ang": ["Ge–O 3.46"]}, {"between": ["intermediate 1", "a side reaction's product"], "is_a_saddle": true, "energy_kJ_per_mol": 140.7, "changing_bonds_ang": ["Ge–F 2.16", "Ge–H 1.85", "O–H 1.26"]}]}, "starts_in_the_search": 8830, "series": ["GeH–GeH₃, with SiH₃ or GeH₃ on the centre, in which what changes is the number of GeH₃ groups on the centre", "GeH(SiH₃)₂–GeH₃ with each etchant"], "structures_ang": {"the separate cluster": ["Si 0.939 -1.906 0.818", "Ge -0.486 -0.023 0.448", "Si 0.721 2.012 0.784", "Ge -1.411 -0.095 -1.809", "H 0.193 -3.178 0.631", "H 1.500 -1.887 2.195", "H 2.068 -1.877 -0.148", "H -1.654 -0.079 1.461", "H 1.845 2.096 -0.185", "H -0.163 3.190 0.580", "H 1.283 2.078 2.159", "H -2.207 -1.397 -2.033", "H -0.274 -0.036 -2.849", "H -2.354 1.102 -2.052"], "the reactants' complex": ["Si -2.333 0.305 0.215", "Ge -0.450 -0.881 -0.656", "Si -1.200 -2.825 -1.830", "Ge 0.853 0.517 -2.174", "F 1.471 1.452 2.414", "O 3.133 0.136 0.916", "O 0.556 3.375 0.945", "O -0.237 -0.290 3.285", "H -1.925 1.557 0.899", "H -3.090 -0.542 1.175", "H -3.241 0.657 -0.910", "H 0.459 -1.345 0.506", "H -2.085 -2.424 -2.955", "H -0.050 -3.585 -2.388", "H -1.967 -3.729 -0.932", "H 1.262 1.852 -1.520", "H 0.017 0.834 -3.432", "H 2.136 -0.217 -2.616", "H 2.582 -0.497 0.433", "H 2.489 0.637 1.491", "H 0.904 2.627 1.510", "H 0.513 3.001 0.053", "H -0.215 -0.999 2.627", "H 0.417 0.384 2.943"], "saddle 1": ["Si 0.364 1.574 -1.595", "Ge -1.079 1.158 0.270", "Si -1.024 -0.734 1.738", "Ge 2.470 -0.325 0.722", "F -2.708 0.881 -0.601", "O 1.403 2.545 2.243", "O 0.016 -2.531 -1.883", "O -2.627 -1.647 -1.653", "H -0.487 2.176 -2.660", "H 1.408 2.555 -1.217", "H 0.976 0.335 -2.121", "H -1.405 2.462 1.034", "H -0.370 -1.906 1.118", "H -2.444 -1.079 2.029", "H -0.358 -0.372 3.011", "H 2.056 -1.532 -0.242", "H 3.851 -0.021 -0.029", "H 3.114 -1.267 1.844", "H 1.645 1.710 1.769", "H 1.334 3.202 1.533", "H 0.594 -2.082 -1.241", "H -0.882 -2.159 -1.734", "H -2.745 -0.735 -1.315", "H -3.102 -2.207 -1.020"], "intermediate 1": ["Si -0.072 2.115 0.749", "Ge -0.206 1.081 -1.405", "Si -0.003 -1.251 -1.901", "Ge 0.743 -1.461 1.961", "F 1.578 1.547 -1.930", "O -2.548 -0.967 1.272", "O 3.589 0.430 -0.465", "O -2.559 0.553 -0.951", "H 1.217 1.776 1.398", "H -1.203 1.747 1.629", "H -0.106 3.589 0.530", "H -0.891 1.928 -2.494", "H -1.096 -2.053 -1.306", "H -0.062 -1.395 -3.382", "H 1.311 -1.755 -1.438", "H 2.141 -1.073 1.281", "H 1.188 -0.959 3.417", "H 1.169 -2.986 2.220", "H -2.888 -1.859 1.098", "H -1.574 -1.102 1.438", "H 3.100 -0.103 0.190", "H 2.882 0.841 -1.008", "H -2.629 0.004 -0.124", "H -3.080 1.352 -0.778"], "saddle 2": ["Si 0.712 1.623 -2.045", "Ge -0.179 0.676 -0.042", "Si -1.957 -0.921 -0.069", "Ge 0.869 -2.554 2.552", "F -1.551 2.169 0.028", "O 1.365 -0.803 0.043", "O -3.450 2.477 -1.789", "O 3.664 0.689 0.234", "H 1.435 2.883 -1.727", "H -0.400 1.944 -2.976", "H 1.650 0.696 -2.728", "H 0.371 1.150 1.312", "H -2.961 -0.514 -1.088", "H -2.630 -0.958 1.256", "H -1.473 -2.285 -0.399", "H -0.634 -2.880 2.895", "H 1.482 -4.005 2.617", "H 1.350 -1.992 3.943", "H 1.366 -1.411 -0.715", "H 1.188 -1.540 1.053", "H -2.737 2.353 -1.115", "H -3.685 1.576 -2.055", "H 2.859 0.120 0.168", "H 3.346 1.505 0.647"], "the products' complex": ["Si 0.687 1.680 0.449", "Ge -0.596 0.489 -1.173", "Si -2.157 -1.158 -0.441", "Ge 1.519 -2.371 1.422", "F -2.234 1.817 -0.256", "O 0.750 -0.566 -2.072", "O 2.780 1.024 -2.854", "O -2.917 1.963 2.212", "H 0.106 1.517 1.806", "H 0.715 3.133 0.129", "H 2.096 1.199 0.498", "H -0.961 1.268 -2.449", "H -2.418 -1.023 1.014", "H -1.658 -2.541 -0.686", "H -3.448 -1.009 -1.165", "H 2.773 -1.810 2.112", "H 1.836 -2.672 -0.054", "H 0.386 -1.335 1.498", "H 1.118 -1.243 -1.483", "H 1.075 -3.668 2.121", "H 3.258 1.250 -2.043", "H 2.045 0.423 -2.552", "H -2.121 1.736 2.714", "H -2.634 1.895 1.252"]}, "run_times": ["search by a learned potential (OrbMol-v2) plus a model of solvation (24 atoms): 859 s on 32 vCPUs (AMD EPYC).", "convergence of saddles, with the descents to their ends, by B3LYP-D4 in C-PCM water, in PySCF, 4 runs (24 atoms): 845 to 1,250 s each on 8 vCPUs (AMD EPYC).", "relaxation of the lowest candidates by B3LYP-D4 in C-PCM water, in PySCF, 3 runs (24 atoms): 375 to 507 s each on 8 vCPUs (AMD EPYC).", "vibrations by B3LYP-D4 in C-PCM water, in PySCF, 6 runs (14 to 24 atoms): 140 to 910 s each on 16 vCPUs (AMD EPYC, Intel Xeon).", "search by a learned potential (OrbMol-v2) plus a model of solvation, 3 runs (10 to 14 atoms): 16 to 170 s each on 16 vCPUs (AMD EPYC, Intel Xeon).", "relaxation of the lowest candidates by B3LYP-D4 in C-PCM water, in PySCF, 5 runs (2 to 14 atoms): 12 to 149 s each on 4 vCPUs (AMD EPYC, Intel Xeon).", "vibrations by B3LYP-D4 in C-PCM water, in PySCF, 4 runs (2 to 11 atoms): 7 to 193 s each on 4 vCPUs (AMD EPYC, Intel Xeon).", "search by a learned potential (OrbMol-v2) plus a model of solvation, 2 runs (2 to 5 atoms): 11 to 15 s each on 4 vCPUs (AMD EPYC).", "def2-TZVPD single points in PySCF, in four functionals in SMD water, and in ωB97M-V also in C-PCM and a vacuum, 10 runs (2 to 24 atoms): 11 to 954 s each on 4 vCPUs (AMD EPYC, Intel Xeon)."]}